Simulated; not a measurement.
{"formula": "Ba3Rh2", "space_group": "R-3", "property": "orbital make-up of the electronic states", "method": {"name": "r²SCAN, with Löwdin's projections of the states", "program": "our DFT code", "known_error": "In our tests on 61 crystals, our DFT code and VASP agreed within 0.05 eV on a centre and 1 point on a share nine times in ten, but another choice of orbitals often changes a share by 10 to 60% of itself, and typically moves a centre by 0.1 eV, or by 0.3 for an early metal's d and 0.7 for a metal's p."}, "notes": ["Our DFT code projects the states on free atoms' orbitals, made orthogonal by Löwdin's method, and our own script averages over energy, so counts and shares are approximate.", "A shell's centre is the mean energy of the middle 80% of its filled states, over all its element's atoms, and its marks are the means around their 10% and 90% points. Its count includes its share of the bonds, so a formally empty shell has one too.", "Energies are from the Fermi level, and states are counted down to −12 eV, or −17 for Ba 5p. A shell may have gaps between its marks, so its centre is a mean and needn't be a level. Weight in a distant band can pull a mark far out, and the centre too.", "Densities of states are of both spins, and are converged to about 5%, except beside narrow peaks and in dips. Those at the Fermi level are averaged over about 0.1 eV, so beside a steep edge they take in its tail.", "The rest of the states lies in shells that aren't named, such as most elements' outer s, or in no orbital, as between the atoms. Most metals' empty p shells aren't projected on, so their neighbours' counts and shares take in part of that weight.", "The empty d shell of Ba is projected on for the shares, and not for the counts.", "The d shell of Ba is wide enough to take in part of the neighbours' states, so its weight at the Fermi level can be too high.", "These states are calculated without spin–orbit coupling, which would split Ba 5p."], "values": {"filled_shells": {"Ba 5p": {"electrons_per_atom": 6.0, "centre_eV": -13.69, "lower_mark_eV": -14.2, "upper_mark_eV": -13.2}, "Rh 4d": {"electrons_per_atom": 9.0, "centre_eV": -1.47, "lower_mark_eV": -2.3, "upper_mark_eV": -0.7}}, "states_at_the_fermi_level_per_eV_per_atom": 0.47, "mean_states_per_eV_per_atom_in_ranges_from_the_fermi_level": {"−1.5 to 0 eV": 1.67, "−0.3 to 0 eV": 0.63, "0 to 0.3 eV": 0.64, "0 to 1.5 eV": 0.71}, "shares_at_the_fermi_level_percent": {"Ba 5d": 42, "Rh 4d": 33, "the rest": 25}, "states_at_the_fermi_level_per_eV_per_atom_of_its_element": {"Ba 5d": 0.32, "Rh 4d": 0.39}}, "structure": {"cell": {"a": 9.684, "c": 17.997}, "sites": [["Ba", "3a", 0, 0, 0], ["Ba", "6c", 0, 0, 0.2054], ["Ba", "18f", 0.0242, 0.2764, 0.5918], ["Rh", "18f", 0.0128, 0.5847, 0.5639]], "relaxed_in": "r²SCAN", "starting_structure": "a calculated one from the Open Quantum Materials Database"}, "ground_state": {"method": "r²SCAN", "program": "our DFT code", "energy_above_hull_meV_per_atom": 63, "magnetic_order": "none"}, "notes_on_the_results": {"notes": ["Within 1.5 eV of the Fermi level the density of states, per eV and atom and averaged over about 0.1 eV, is highest (3.14) at −1.40 eV. It stays above half of that from −2.28 to −0.68 eV, which reaches beyond those 1.5 eV. Within 1.5 eV of the Fermi level it is lowest (0.47) at the Fermi level."]}, "run_times": {"this_property": ["Our DFT code, r²SCAN single point with density of states, 2 runs (15 atoms, 5×5×5 k-mesh, 9×9×9 k-mesh for the density of states): 51 s to 1.9 min each on 16 vCPUs.", "Of these, the runs added for the analysis of the shells (methods run: r²SCAN) used 14 vCPU-minutes.", "Of these, the runs added for the analysis of the Fermi level (methods run: r²SCAN) used 30 vCPU-minutes.", "A calculation may also rest on runs that weren't added for it."]}}